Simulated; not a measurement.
{"formula": "Ti3GeO8", "space_group": "C222", "property": "point defect", "of": {"defect": "F on O's site", "site": ["O", "8l", 0.2472, 0.4593, 0.7456]}, "method": {"name": "HSE06 supercell at one k-point, with the atoms held where r²SCAN left them after a search in PBEsol, and corrected for its size", "program": "VASP 6.6.1, with our DFT code for the band gap and the permittivities, and pydefect 0.10.1 for the correction", "known_error": "Twenty donors' levels were 0.13 eV from measured ones on average, but the eight deeper than 0.1 eV were 0.3 off and the worst 1.2."}, "notes": ["Charges from +1 to −1 were calculated, in a supercell of 72 atoms whose images lie 9.6 Å apart. There, at one mean-value k-point, away from Γ, VASP relaxed twelve defect structures with PBEsol, and then, with r²SCAN, the best at each charge that the defect held. A relaxation stops, often at its first step in the second functional, once it is predicted to gain under 4 meV more in the first or 8 meV in the second, and that gain is counted. One that runs out of steps may have up to 50 meV left. The size correction (after Kumagai and Oba) uses a static permittivity of 21 to 34 by axis. Of three sites it is on the one that is lowest at a charge of +1, by 0.08 and 0.23 eV in PBEsol. Its other charges were started only there, and on another site its levels may differ.", "Only the nearest neighbours are listed, so longer bonds may be left out.", "In such a compound of Ti, HSE06's gap may be too wide as well as too narrow, and the levels' depths err with it.", "The remaining notes are on the crystal's structure and ground state.", "The gap in r²SCAN is typically 20 to 30% too narrow, by our tests."], "caution": "Some of these results are doubtful; see the notes after them.", "values": {"host_band_gap_eV": 3.96, "stable_charges": [1, 0], "further_charges_may_be_stable": true, "transition_levels": [{"charges": "+1/0", "above_valence_band_eV": 3.74, "below_conduction_band_eV": 0.22}]}, "structure": {"cell": {"a": 5.296, "b": 9.565, "c": 5.297}, "sites": [["Ti", "2a", 0, 0, 0], ["Ti", "4k", 0.25, 0.25, 0.7498], ["Ge", "2c", 0.5, 0, 0.5], ["O", "4g", 0, 0.2047, 0], ["O", "4h", 0, 0.301, 0.5], ["O", "8l", 0.2472, 0.4593, 0.7456]], "relaxed_in": "r²SCAN", "starting_structure": "a calculated one from the Alexandria database"}, "ground_state": {"method": "r²SCAN", "program": "our DFT code", "energy_above_hull_meV_per_atom": 30, "magnetic_order": "none"}, "notes_on_the_results": {"notes": ["VASP then ran HSE06 on two of the defect's structures and on the perfect cell, with the atoms held. Those are the states that were stable in r²SCAN or might become so, and the hybrid hasn't tested any other charge. The valence-band top is the perfect cell's highest level, moved by r²SCAN's step from its k-point to the true top, and the gap of 4.0 eV is HSE06's by our DFT code.", "As the Fermi level rises through the gap, the defect's charge goes from +1 to 0. (+1/0) lies 3.74 eV above the valence-band top and 0.22 eV below the conduction-band bottom. No negative state was found to be stable in the gap (but no starting structure put a second electron into the first one's distortion).", "Counting from the valence-band top, the study from r²SCAN's energies, in the same gap, has (+1/0) at 3.68 eV. That study's energy at a charge of 0 isn't plain r²SCAN's, whose self-interaction tends to spread a carrier. The trapped electron's energy is taken from its orbital, as calculated in the same structure without that carrier.", "At a charge of +1, it has 1 Ge at 2.01 Å, 2 Ti at 2.08 to 2.19 Å and 1 O at 2.38 Å, where O had 1 Ge at 1.89 Å, 2 Ti at 1.94 to 2.00 Å and 1 O at 2.39 Å. At a charge of 0, with one unpaired electron and 78% of the atoms' spin on one Ti, it has 1 Ge at 1.98 Å and 2 Ti at 2.08 to 2.25 Å, where O had 1 Ge at 1.89 Å and 2 Ti at 1.94 to 2.00 Å.", "At a charge of −1 the extra electrons spread widely from each of the search's usual starting structures that settled in PBEsol, whose conduction band lies too low. So four distorted starting structures were relaxed again at a k-point where that band lies 0.20 eV higher. None gave a settled structure with those electrons localised in the gap. A DX centre isn't ruled out."]}, "run_times": {"this_property": ["Our DFT code, r²SCAN single point (12 atoms, 72 k-points): 13 s on 4 vCPUs (Intel Xeon Platinum 8259CL).", "Our DFT code, HSE06 single point with band energies (12 atoms, 90 k-points, bands at 4 k-points): 68 s on 16 vCPUs (AMD EPYC).", "Our DFT code, r²SCAN single point with band energies (12 atoms, 162 k-points, bands at 4 k-points): 10 s on 4 vCPUs (AMD EPYC 9R45).", "Our DFT code, r²SCAN DFPT Γ-point phonons, permittivity and Born charges with their ground state (12 atoms, 5×5×5 k-mesh, further k-points of its own for the field's response): 3.0 min on 4 vCPUs (Intel Xeon Platinum 8488C).", "pydefect, finite-size charge corrections, 18 runs: 2 to 4 s each on 4 vCPUs, summing to 45 s.", "Its runs, timed or not, include those on the perfect crystal, and the semilocal search for the defect's structures."]}}